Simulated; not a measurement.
{"formula": "La8Rh2IrPt", "space_group": "P2/m", "property": "electric field gradients and quadrupole couplings", "method": {"name": "r²SCAN", "program": "dft", "known_error": "These runs use's own PAW data, which differ from the ground state's."}, "notes": ["The gradients are for atoms at rest. Vzz is the tensor's principal value of largest size. A coupling is the size of eQVzz/h, for the isotope's tabulated quadrupole moment Q (Stone, IAEA, INDC(NDS)-0833, 2021). A site's number counts its element's sites in the structure's order.", "Spin–orbit coupling is left out, which can move the gradients at and beside Ir and Pt. In our tests it moved some heavy elements' by next to nothing, and Bi's in Bi₂Se₃ by over half.", "We haven't compared a gradient at Pt with measurement, so the known error doesn't cover it."], "caution": "Some of these results are doubtful; see the notes after them.", "structure": {"cell": {"a": 6.872, "b": 8.578, "c": 6.876, "beta": 90.03}, "sites": [["La", "2m", 0.2184, 0, 0.8346], ["La", "2n", 0.2151, 0.5, 0.8393], ["La", "4o", 0.2768, 0.2441, 0.3363], ["Rh", "2i", 0, 0.2504, 0], ["Ir", "1g", 0.5, 0, 0.5], ["Pt", "1h", 0.5, 0.5, 0.5]], "relaxed_in": "r²SCAN", "starting_structure": "a calculated one from the Alexandria database"}, "values": {"sites": {"La1": {"Vzz_1e21_V_per_m2": 6.25, "asymmetry": 0.85, "isotope": "139La", "quadrupole_coupling_size_MHz": 31.1, "highest_NQR_line_MHz": 6.16}, "La2": {"Vzz_1e21_V_per_m2": 6.11, "asymmetry": 0.89, "isotope": "139La", "quadrupole_coupling_size_MHz": 30.4, "highest_NQR_line_MHz": 5.96}, "La3": {"Vzz_1e21_V_per_m2": 6.73, "asymmetry": 0.49, "isotope": "139La", "quadrupole_coupling_size_MHz": 33.5, "highest_NQR_line_MHz": 7.01}, "Rh": {"Vzz_1e21_V_per_m2": -8.94, "asymmetry": 0.75}, "Ir": {"Vzz_1e21_V_per_m2": -27.4, "asymmetry": 0.35, "Vzz_axis": "towards a neighbouring La", "isotope": "191Ir", "quadrupole_coupling_size_MHz": 541, "highest_NQR_line_MHz": 276}, "Pt": {"Vzz_1e21_V_per_m2": -23.8, "asymmetry": 0.76}}}, "ground_state": {"method": "r²SCAN", "program": "dft", "energy_above_hull_meV_per_atom": 41, "magnetic_order": "none"}, "notes_on_the_results": {"notes": ["By Löwdin's projections in the DFT code, Ir's d orbitals hold 8.07 electrons, and dxy + dx²−y² − (dxz + dyz)/2 − dz² is −0.01, with z along the axis of Vzz. These counts move charge from anions to cations, so they compare only between sites with like neighbours, and to about 0.03 electron. A positive imbalance makes Vzz more positive, but uneven p orbitals, which aren't counted, often outweigh it.", "The gradient at Pt is what is left of large parts that cancel.", "The gradient at Ir is less sure than the known error says.", "At La1, La2, La3, Rh and Pt, a coarser mesh of k-points may change the gradient by up to a quarter, or by 0.04 × 10²¹ V/m² where it is small.", "Where the asymmetry is near 1, Vzz's sign and axis say little."]}, "run_times": {"this_property": ["r²SCAN single point with electric field gradients (12 atoms, 490 k-points): 5.2 min on 4 vCPUs (Intel Xeon).", "r²SCAN single point with electric field gradients on a coarser k-mesh as a check (12 atoms, 200 k-points): 51 s on 4 vCPUs (Intel Xeon).", "r²SCAN single point (12 atoms, 200 k-points): 32 s on 16 vCPUs (AMD EPYC).", "Together these used 33 vCPU-minutes."]}}